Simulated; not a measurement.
{"formula": "CaRuO3", "space_group": "Cmcm", "property": "shifts of the vibrations at Γ with pressure", "method": {"name": "harmonic modes at Γ, from force constants by displacements in r²SCAN, in cells with 1% less and more volume, with the shape and atoms relaxed, in the same magnetic order", "program": "The DFT code, with our own scripts for the modes and their slopes", "known_error": "We haven't tested a magnet's slopes against measurement, but in 14 insulators without moments, half of 62 measured slopes, all under 10 cm⁻¹ per GPa, were met within 0.4."}, "notes": ["A Grüneisen parameter is −d ln ν/d ln V, and a slope is that times the frequency over the bulk modulus, both at zero pressure and 0 K.", "In our tests, two codes' Grüneisen parameters differed by up to 0.15 for lines above 170 cm⁻¹, and mostly by up to 0.4 for those from 90 to 150, and none under 90 was compared. For a line near 90 cm⁻¹ that pressure softens fast, they were −5.9 and −4.4.", "Polar modes are taken at their transverse frequencies.", "The magnetic order lowers the symmetry, and so splits some lines. Their means are given.", "The remaining notes are on the crystal's structure and ground state.", "r²SCAN can choose the wrong magnetic order, or give one to a crystal that really has none."], "caution": "Some of these results are doubtful; see the notes after them.", "values": {"highest_mode_slope_cm-1_per_GPa": 5.4, "highest_mode_gruneisen_parameter": 1.28, "least_gruneisen_parameter_of_modes_from_50_cm-1": 0.7, "modes": [{"frequency_cm-1": 117, "symmetry": "Au", "allowed_in": "neither Raman nor infrared", "gruneisen_parameter": 0.7, "slope_cm-1_per_GPa": 0.5, "kinetic_energy_and_motion": "Ru 85%, O 15%"}, {"frequency_cm-1": 161, "symmetry": "B1u", "allowed_in": "infrared", "gruneisen_parameter": 0.9, "slope_cm-1_per_GPa": 0.9, "kinetic_energy_and_motion": "Ru 70%, O 26%"}, {"frequency_cm-1": 168, "symmetry": "B1g", "allowed_in": "Raman", "gruneisen_parameter": 2.2, "slope_cm-1_per_GPa": 2.1, "kinetic_energy_and_motion": "Ca 91%"}, {"frequency_cm-1": 184, "symmetry": "B3u", "allowed_in": "infrared", "gruneisen_parameter": 2.4, "slope_cm-1_per_GPa": 2.5, "kinetic_energy_and_motion": "Ca 70%, Ru 27%"}, {"frequency_cm-1": 195, "symmetry": "B1u", "allowed_in": "infrared", "gruneisen_parameter": 2.89, "slope_cm-1_per_GPa": 3.2, "kinetic_energy_and_motion": "Ca 71%, Ru 25%"}, {"frequency_cm-1": 221, "symmetry": "Ag", "allowed_in": "Raman", "gruneisen_parameter": 2.17, "slope_cm-1_per_GPa": 2.8, "kinetic_energy_and_motion": "Ca 89%"}, {"frequency_cm-1": 240, "symmetry": "B3g", "allowed_in": "Raman", "gruneisen_parameter": 2.18, "slope_cm-1_per_GPa": 3.0, "kinetic_energy_and_motion": "Ca 95%"}, {"frequency_cm-1": 247, "symmetry": "B2u", "allowed_in": "infrared", "gruneisen_parameter": 1.25, "slope_cm-1_per_GPa": 1.8, "kinetic_energy_and_motion": "Ru 76%, O 21%"}, {"frequency_cm-1": 268, "symmetry": "B2u", "allowed_in": "infrared", "gruneisen_parameter": 2.32, "slope_cm-1_per_GPa": 3.6, "kinetic_energy_and_motion": "Ca 71%, O 21%"}, {"frequency_cm-1": 300, "symmetry": "Ag", "allowed_in": "Raman", "gruneisen_parameter": 1.59, "slope_cm-1_per_GPa": 2.8, "kinetic_energy_and_motion": "O 91%"}, {"frequency_cm-1": 314, "symmetry": "B3g", "allowed_in": "Raman", "gruneisen_parameter": 1.12, "slope_cm-1_per_GPa": 2.0, "kinetic_energy_and_motion": "O 97%"}, {"frequency_cm-1": 327, "symmetry": "B1u", "allowed_in": "infrared", "gruneisen_parameter": 1.16, "slope_cm-1_per_GPa": 2.2, "kinetic_energy_and_motion": "O 74%, Ru 23%"}, {"frequency_cm-1": 340, "symmetry": "B1g", "allowed_in": "Raman", "gruneisen_parameter": 0.95, "slope_cm-1_per_GPa": 1.9, "kinetic_energy_and_motion": "O 91%"}, {"frequency_cm-1": 356, "symmetry": "B3u", "allowed_in": "infrared", "gruneisen_parameter": 1.01, "slope_cm-1_per_GPa": 2.1, "kinetic_energy_and_motion": "O 85%"}, {"frequency_cm-1": 393, "symmetry": "B2u", "allowed_in": "infrared", "gruneisen_parameter": 0.73, "slope_cm-1_per_GPa": 1.6, "kinetic_energy_and_motion": "O 77%, Ru 19%"}, {"frequency_cm-1": 417, "symmetry": "B2u", "allowed_in": "infrared", "gruneisen_parameter": 1.02, "slope_cm-1_per_GPa": 2.5, "kinetic_energy_and_motion": "O 72%, Ru 28%"}, {"frequency_cm-1": 424, "symmetry": "Ag", "allowed_in": "Raman", "gruneisen_parameter": 1.03, "slope_cm-1_per_GPa": 2.5, "kinetic_energy_and_motion": "O 99%"}, {"frequency_cm-1": 456, "symmetry": "Au", "allowed_in": "neither Raman nor infrared", "gruneisen_parameter": 2.04, "slope_cm-1_per_GPa": 5.4, "kinetic_energy_and_motion": "O 85%, Ru 15%; stretches Ru–O"}, {"frequency_cm-1": 471, "symmetry": "B1u", "allowed_in": "infrared", "gruneisen_parameter": 1.25, "slope_cm-1_per_GPa": 3.4, "kinetic_energy_and_motion": "O 76%, Ru 24%; stretches Ru–O"}, {"frequency_cm-1": 474, "symmetry": "B3u", "allowed_in": "infrared", "gruneisen_parameter": 1.87, "slope_cm-1_per_GPa": 5.1, "kinetic_energy_and_motion": "O 87%; stretches Ru–O"}, {"frequency_cm-1": 503, "symmetry": "B3g", "allowed_in": "Raman", "gruneisen_parameter": 1.19, "slope_cm-1_per_GPa": 3.5, "kinetic_energy_and_motion": "O 100%; stretches Ru–O"}, {"frequency_cm-1": 510, "symmetry": "B2g", "allowed_in": "Raman", "gruneisen_parameter": 1.64, "slope_cm-1_per_GPa": 4.8, "kinetic_energy_and_motion": "O 100%; stretches Ru–O"}, {"frequency_cm-1": 512, "symmetry": "B1g", "allowed_in": "Raman", "gruneisen_parameter": 1.64, "slope_cm-1_per_GPa": 4.8, "kinetic_energy_and_motion": "O 100%; stretches Ru–O"}, {"frequency_cm-1": 543, "symmetry": "B2u", "allowed_in": "infrared", "gruneisen_parameter": 1.05, "slope_cm-1_per_GPa": 3.3, "kinetic_energy_and_motion": "O 84%, Ru 16%; stretches Ru–O"}, {"frequency_cm-1": 563, "symmetry": "Ag", "allowed_in": "Raman", "gruneisen_parameter": 1.03, "slope_cm-1_per_GPa": 3.4, "kinetic_energy_and_motion": "O 100%; stretches Ru–O"}, {"frequency_cm-1": 568, "symmetry": "B1u", "allowed_in": "infrared", "gruneisen_parameter": 1.96, "slope_cm-1_per_GPa": 6.4, "kinetic_energy_and_motion": "O 96%; stretches Ru–O"}, {"frequency_cm-1": 728, "symmetry": "B3g", "allowed_in": "Raman", "gruneisen_parameter": 1.28, "slope_cm-1_per_GPa": 5.4, "kinetic_energy_and_motion": "O 99%; stretches Ru–O"}], "bulk_modulus_GPa": 173, "percent_change_of_axes_for_1_percent_of_volume": {"a": 0.27, "b": 0.49, "c": 0.24}}, "structure": {"cell": {"a": 3.132, "b": 9.772, "c": 7.289}, "sites": [["Ca", "4c", 0, 0.2499, 0.25], ["Ru", "4a", 0, 0, 0], ["O", "4c", 0, 0.929, 0.25], ["O", "8f", 0, 0.3728, 0.5514]], "relaxed_in": "r²SCAN", "starting_structure": "a calculated one from the Alexandria database"}, "ground_state": {"method": "r²SCAN", "program": "dft", "energy_above_hull_meV_per_atom": 0, "magnetic_order": "antiferromagnetic"}, "notes_on_the_results": {"notes": ["Those differ slightly, which adds to the error of any difference between the runs, and can by itself fail a check.", "A separate calculation of its harmonic spectrum, by frozen waves, found no imaginary mode at its own wavevectors.", "The remaining notes are on the crystal's structure and ground state.", "Without a U, the gap in r²SCAN of a compound with moments on an open d shell can be several times too narrow.", "The ground state leaves out spin–orbit coupling, which is strong on Ru, and can change or remove the moments, and with them the order and any gap."]}, "run_times": {"this_property": ["r²SCAN relaxation in a fixed cell, 7 runs (20 atoms, 180 k-points, spin-polarised): from 12 s (1 step) to 28 s (4 steps) on 16 vCPUs (AMD EPYC), summing to 2.5 min.", "r²SCAN finite-difference Γ-point phonons with their ground state (20 atoms, 180 k-points, spin-polarised): 24 min on 16 vCPUs (AMD EPYC).", "r²SCAN finite-difference Γ-point phonons with their ground state, 2 runs (20 atoms, 180 k-points, spin-polarised): 9.1 to 9.8 min each on 16 vCPUs.", "Together these used 12 vCPU-hours."]}}